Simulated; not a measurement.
{"formula": "AgCrOF4", "space_group": "P-1", "property": "magnetic moments under pressure", "method": {"name": "r²SCAN+U (U = 1 eV on Cr), from cells of slightly less and more volume with the shape and atoms relaxed, at 0 K", "program": "dft", "known_error": "In our tests of r²SCAN on three strongly magnetic metals, the net moment's fall with pressure was within 12% of the measured one in two of them, but three times too small in YFe₂, and in 29 crystals whose d ln m/d ln V was 1 or more, another meta-GGA found no magnetic order in half, and typically differed by a factor of two in the rest."}, "notes": ["The remaining notes are on the crystal's structure and ground state.", "r²SCAN+U can choose the wrong magnetic order, or give one to a crystal that really has none."], "caution": "The crystal's structure or ground state is in some doubt; see the notes after the results.", "values": {"log_moment_slope_with_log_volume": 0.0, "hydrostatic_bulk_modulus_GPa": 48.8}, "structure": {"cell": {"a": 3.562, "b": 5.16, "c": 5.405, "alpha": 78.73, "beta": 76.14, "gamma": 69.4}, "sites": [["Ag", "1a", 0, 0, 0], ["Cr", "1h", 0.5, 0.5, 0.5], ["O", "1g", 0, 0.5, 0.5], ["F", "2i", 0.2801, 0.8305, 0.6534], ["F", "2i", 0.5177, 0.7135, 0.1706]], "relaxed_in": "r²SCAN+U (U = 1 eV on Cr)", "starting_structure": "a calculated one, made by putting other elements into a structure from the Materials Project or the Crystallography Open Database and relaxing it with the learned potential PET-OMat"}, "ground_state": {"method": "r²SCAN+U", "program": "dft", "energy_above_hull_meV_per_atom": 131, "magnetic_order": "ferrimagnetic"}, "notes_on_the_results": {"notes": ["With 2% less and more volume (steps of 0.02 in ln V), and the shape and atoms relaxed, in the same magnetic order, the pressure changes by +1.04 and −0.91 GPa, which is a bulk modulus of 48.8 GPa. Each 1% of volume changes a by 0.06%, b by 0.63% and c by 0.30%, and the angles too.", "The integral of the spin density's size, which is 0.49 μB per atom, changes by −0.02% when squeezed and by −0.02% when stretched, so d ln m/d ln V is 0.00. The net moment doesn't change.", "The remaining notes are on the crystal's structure and ground state.", "The crystal comes out as a metal with its U, which suits insulators: a U favours moments, and an order of charges or orbitals that would open a gap can be missed."]}, "run_times": {"this_property": ["r²SCAN+U relaxation in a fixed cell, 11 runs (7 atoms, 1,056 k-points, spin-polarised): from 37 s (2 steps) to 75 s (4 steps) on 16 vCPUs (AMD EPYC), summing to 10 min."]}}